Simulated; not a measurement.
{"formula": "ScAl3C3", "space_group": "P6_3/mmc", "property": "point defect", "of": {"defect": "Si on Al's site", "site": ["Al", "2c", "1/3", "2/3", 0.25]}, "method": {"name": "DD-RSH-CAM supercell at one k-point, with the atoms held where r²SCAN left them after a search in PBEsol, and corrected for its size", "program": "VASP 6.6.1, with our DFT code for the band gap and the permittivities, and pydefect 0.10.1 for the correction", "known_error": "Seventeen donors' levels were 0.19 eV from measured ones on average, but the six deeper than 0.1 eV were 0.4 off and the worst 1.7."}, "notes": ["Only the nearest neighbours are listed, so longer bonds may be left out.", "A shallow level's depth isn't the hybrid's own, since the model takes its mass and permittivity from the study in r²SCAN.", "The remaining notes are on the crystal's structure and ground state.", "In an intermetallic compound, boride, carbide or silicide of a transition metal, the gap in r²SCAN can be too wide as well as too narrow."], "caution": "Some of these results are doubtful; see the notes after them.", "structure": {"cell": {"a": 3.346, "c": 16.722}, "sites": [["Sc", "2a", 0, 0, 0], ["Al", "2c", "1/3", "2/3", 0.25], ["Al", "4f", "1/3", "2/3", 0.6295], ["C", "2d", "1/3", "2/3", 0.75], ["C", "4f", "1/3", "2/3", 0.0869]], "relaxed_in": "r²SCAN", "starting_structure": "a measured one from the Crystallography Open Database"}, "values": {"host_band_gap_eV": 0.77, "stable_charges": [1, 0], "further_charges_may_be_stable": true, "transition_levels": [{"charges": "+1/0", "above_valence_band_eV": 0.77, "below_conduction_band_eV": 0.0, "kind": "shallow donor"}]}, "ground_state": {"method": "r²SCAN", "program": "our DFT code", "energy_above_hull_meV_per_atom": 0, "magnetic_order": "none"}, "notes_on_the_results": {"notes": ["Charges from +1 to −1 were calculated, in a supercell of 126 atoms whose images lie 10.0 Å apart. There, at one mean-value k-point, away from Γ, VASP relaxed eight defect structures with PBEsol, and then, with r²SCAN, the best at each charge that the defect held. A relaxation stops, often at its first step in the second functional, once it is predicted to gain under 4 meV more in the first or 8 meV in the second, and that gain is counted. One that runs out of steps may have up to 50 meV left. The size correction (after Kumagai and Oba) uses a static permittivity of 22 to over 200 by axis. Of two sites it is on the one that is lowest at a charge of +1, by 0.18 eV in PBEsol. Its other charges were started only there, and on another site its levels may differ.", "VASP then ran DD-RSH-CAM on two of the defect's structures and on the perfect cell, with the atoms held. Those are the states that were stable in r²SCAN or might become so, and the hybrid hasn't tested any other charge. The valence-band top is the perfect cell's highest level, moved by r²SCAN's step from its k-point to the true top, and the gap of 0.8 eV is DD-RSH-CAM's by our DFT code. DD-RSH-CAM's share of exact exchange falls from 100% at short range to 10% at long range, which is the inverse of the crystal's electronic permittivity, and is half way between at 0.4 Å.", "As the Fermi level rises through the gap, the defect's charge goes from +1 to 0. (+1/0) is shallow: no deeper state of its electron was found, and a hydrogen-like model with a calculated band mass of 0.39 free-electron masses binds it by under 0.01 eV. No negative state was found to be stable in the gap.", "Counting from the valence-band top, the study from r²SCAN's energies, in HSE06's gap of 0.7 eV, has (+1/0) shallow, under 0.01 eV from the conduction-band bottom by a hydrogen-like model.", "At a charge of +1, it has 4 C at 1.87 to 2.03 Å, where Al had 3 C at 1.93 Å, and lies 0.4 Å off the site.", "In DD-RSH-CAM some of the charge is in a band at a charge of 0, so that state is left out.", "At a charge of −1 the extra electrons spread widely from each of the search's usual starting structures that settled in PBEsol, whose conduction band lies too low. So three distorted starting structures were relaxed again at a k-point where that band lies 0.28 eV higher. None gave a settled structure with those electrons localised in the gap. A DX centre isn't ruled out.", "These further numbers aren't settled. A state at a charge of 0 isn't counted, since some of the charge is in a band. If it is counted, then by DD-RSH-CAM's own states, at +1 and 0, (+1/0) lies 0.29 eV inside the conduction band. The energy of so spread an electron depends on the cell. At its one k-point, the perfect crystal's lowest empty level lies 0.56 eV above the conduction-band bottom, and the electron gains up to 0.16 eV by exchange with itself."]}, "run_times": {"this_property": ["Our DFT code, r²SCAN DFPT permittivity and Born charges with their ground state (14 atoms, 128 k-points, 363-point k-mesh for the density and further k-points of its own for the field's response): 24 s on 16 vCPUs (AMD EPYC).", "Our DFT code, RPA@r²SCAN dielectric matrix at one q-point with its ground state (14 atoms, 9 k-points, 676 empty bands, 150 eV screening cutoff): 9 s on 16 vCPUs (AMD EPYC).", "Our DFT code, DD-RSH-CAM single point (14 atoms, 128 k-points): 32 s on 16 vCPUs (AMD EPYC).", "Our DFT code, r²SCAN single point (14 atoms, 98 k-points): 6 s on 4 vCPUs (AMD EPYC).", "Our DFT code, HSE06 single point (14 atoms, 128 k-points): 22 s on 16 vCPUs (AMD EPYC).", "Our DFT code, r²SCAN single point with band energies (14 atoms, 162 k-points, bands at 4 k-points): 6 s on 4 vCPUs (AMD EPYC).", "Our DFT code, r²SCAN DFPT Γ-point phonons, permittivity and Born charges with their ground state (14 atoms, 128 k-points, 363-point k-mesh for the density and further k-points of its own for the field's response): 25 s on 16 vCPUs (AMD EPYC).", "Our DFT code, r²SCAN DFPT Γ-point phonons with their ground state (14 atoms, 507 k-points): 32 s on 16 vCPUs (AMD EPYC).", "pydefect, finite-size charge corrections, 8 runs: 3 to 6 s each on 4 vCPUs (AMD EPYC), summing to 36 s.", "Its runs, timed or not, include those on the perfect crystal, and the semilocal search for the defect's structures."]}}